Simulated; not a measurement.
{"formula": "C15H13AgN8O3", "space_group": "P-1", "property": "effective masses", "method": {"name": "r²SCAN+rVV10 without spin–orbit coupling or phonons, as the bare bands' conductivity masses, averaged over each edge's carriers at 300 K", "program": "The DFT code and BoltzTraP2 26.3.1"}, "notes": ["A carrier's mass is the harmonic mean over directions.", "The distance to the next band is the least at one k-point, among the states within 0.1 eV of the edge.", "A density-of-states mass gives the effective density of states at 300 K, and can lie under the conductivity mass where a band isn't parabolic.", "Values are capped at 50 mₑ. A heavier mass is only rough, and the interpolation's noise can make it far too light.", "Coordinates of k are in the reciprocal axes of the conventional cell.", "The remaining notes are on the crystal's structure and ground state.", "r²SCAN+rVV10 puts Cu's and Ag's filled d levels too high, so such a compound's gap is typically 0.6 to 1.1 eV too narrow, and can close."], "caution": "Some of these results are doubtful; see the notes after them.", "structure": {"cell": {"a": 8.977, "b": 9.051, "c": 11.795, "alpha": 90.5, "beta": 107.34, "gamma": 114.48}, "sites": [["Ag", "2i", 0.1291, 0.4117, 0.1634], ["C", "2i", 0.1221, 0.6365, 0.6725], ["C", "2i", 0.1653, 0.7915, 0.1061], ["C", "2i", 0.1624, 0.2631, 0.6283], ["C", "2i", 0.1686, 0.8036, 0.6683], ["C", "2i", 0.1909, 0.5529, 0.6187], ["C", "2i", 0.2293, 0.1821, 0.9015], ["C", "2i", 0.284, 0.8803, 0.6083], ["C", "2i", 0.2975, 0.8779, 0.2193], ["C", "2i", 0.3052, 0.1875, 0.023], ["C", "2i", 0.3103, 0.6302, 0.5598], ["C", "2i", 0.3433, 0.2645, 0.8403], ["C", "2i", 0.3538, 0.7951, 0.5557], ["C", "2i", 0.401, 0.6493, 0.9801], ["C", "2i", 0.4766, 0.6526, 0.1028], ["C", "2i", 0.4864, 0.2698, 0.0811], ["O", "2i", 0.127, 0.1424, 0.2283], ["O", "2i", 0.2038, 0.0745, 0.4054], ["O", "2i", 0.2588, 0.3289, 0.3865], ["N", "2i", 0.0159, 0.5273, 0.7266], ["N", "2i", 0.0156, 0.3855, 0.7098], ["N", "2i", 0.0606, 0.7244, 0.0146], ["N", "2i", 0.1177, 0.3966, 0.6434], ["N", "2i", 0.1981, 0.1828, 0.3409], ["N", "2i", 0.3205, 0.2894, 0.7235], ["N", "2i", 0.4045, 0.582, 0.1878], ["N", "2i", 0.4741, 0.3842, 0.7094], ["H", "2i", 0.0552, 0.149, 0.6313], ["H", "2i", 0.0906, 0.1172, 0.857], ["H", "2i", 0.1182, 0.8686, 0.7124], ["H", "2i", 0.1869, 0.2611, 0.5433], ["H", "2i", 0.2232, 0.1289, 0.076], ["H", "2i", 0.2527, 0.9462, 0.2669], ["H", "2i", 0.2616, 0.5856, 0.9367], ["H", "2i", 0.3238, 0.7895, 0.2742], ["H", "2i", 0.322, 1.009, 0.6002], ["H", "2i", 0.3664, 0.5663, 0.521], ["H", "2i", 0.4156, 0.9619, 0.2033], ["H", "2i", 0.4473, 0.8614, 0.5121], ["H", "2i", 0.4629, 0.7301, 0.8231]], "relaxed_in": "r²SCAN+rVV10", "starting_structure": "a measured one from the Crystallography Open Database"}, "values": {"electron_mass_mₑ": 5.3, "electron_masses_by_direction_mₑ": {"at 4° from [101]": 2.2, "at 12° from [1−1−1]": 16, "at 12° from the normal to the ac plane": 21}, "electron_density_of_states_mass_mₑ": 5.3, "effective_density_of_conduction_states_at_300_K_per_cm3": 3.1e+20, "conduction_bottom_at": "zone-boundary point k = (0.5, −0.5, 0)", "distance_to_the_next_conduction_band_eV": 0.03, "hole_mass_mₑ": "over 50", "hole_masses_by_direction_mₑ": {"at 12° from [01−1]": "over 50", "at 7° from [1−1−1]": "over 50", "at 15° from the normal to the bc plane": "over 50"}, "hole_density_of_states_mass_mₑ": 17, "effective_density_of_valence_states_at_300_K_per_cm3": 1.7e+21, "valence_top_at": "zone-boundary point k = (0.5, 0, 0)", "distance_to_the_next_valence_band_eV": 0.0}, "ground_state": {"method": "r²SCAN+rVV10", "program": "dft", "energy_above_hull_meV_per_atom": 380, "magnetic_order": "none"}, "notes_on_the_results": {"notes": ["Holes, whose edge lies at the zone-boundary point k = (0.5, 0, 0): 55 mₑ at 12° from [01−1], 110 at 7° from [1−1−1] and 250 at 15° from the normal to the bc plane, with a harmonic mean of 96. Their density-of-states mass, with all bands and valleys, is 16.7 mₑ. At the edge's own wavevector, the next band lies 0.03 eV lower. Among the states within 0.1 eV of the edge, that vertical distance falls to zero."], "on_the_method": {"known_error": "We have no test on bands as narrow as its electrons' and holes', whose masses depend strongly on the functional, and whose real carriers often hop as small polarons."}}, "run_times": {"this_property": ["r²SCAN+rVV10 single point with band energies, 5 runs (80 atoms, 18 k-points): from 24 s (bands at 42 k-points) to 4.3 min (bands at 320 k-points) on 16 vCPUs, summing to 11 min.", "BoltzTraP2, band interpolation and Boltzmann transport (80 atoms, 9 bands, 561 irreducible k-points): 8 s on 4 vCPUs (AMD EPYC).", "Together these used 3.1 vCPU-hours."]}}